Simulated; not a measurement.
{"title": "Dissociative adsorption, on bare Ir(111): NH₃ dissociates at a bond to H", "sort": "dissociative adsorption", "process": "Steps of this sort occur in chemical vapour and atomic layer deposition. These molecules and this surface are one of many combinations that were calculated for comparison, and need not be a working process.", "equation": "NH₃ → NH₂* + H*", "notation": "A star marks what is bound to the surface.", "surface": "bare Ir(111)", "molecules": ["NH₃, ammonia"], "series": [{"series": "on several surfaces: NH₃ dissociates at a bond to H", "what_changes": "the surface", "here": "bare Ir(111)"}, {"series": "on bare Ir(111): HY dissociates at a bond to H", "what_changes": "the molecule HY", "here": "NH₃"}], "method": {"slab": "The slab was cut from the bulk crystal, with 4 atomic layers. The lowest 2 are held at the bulk's places. The cell has r²SCAN+rVV10's own lattice constants. For this record DFT relaxed all but the 32 held atoms of the slab's 64 (Ir₆₄), in a periodic cell of 10.84 by 10.84 Å at 120° (1.02 nm²) that is 22.5 Å high.", "dft": "Plane-wave PAW DFT in our DFT code, with a cutoff of 570 eV (around which the plane waves fade out), a 3×3 mesh of k-points shifted from Γ by 0.5 and 0.5 of a step, Gaussian smearing of 0.2 eV and a dipole correction. Each gas is one molecule in a box, at the same cutoff. Structures were converged on r²SCAN+rVV10's own forces, to 0.03 eV/Å unless a doubt says otherwise, by our optimiser, in which a learned potential only chooses the next point. Each energy is then a single point with a search for lower electronic states, magnetic ones included. The values in rev-vdW-DF2 and RPBE are such single points on r²SCAN+rVV10's structures, and not those methods' own minima or saddles. RPBE has no dispersion term, so can put a state that dispersion binds, as it does a large adsorbed molecule, far too high.", "search": "Paths were searched with the potential PET-MAD (PET-MAD-S 1.6, learned from r²SCAN without spin), with D3(BJ) added. From 2 choices of reacting atoms it relaxed 199 poses with the bonds half made, tried to climb from 11 of them to saddles, and drove the bonds from 20 other starts, and found 31 paths, repeats included. The choices were of these sorts: over one Ir atom; with the molecule's H brought to an Ir atom bonded to nine Ir, and its N to an Ir atom bonded to nine Ir. A second learned potential made 126 further searches for saddles and relaxed 200 poses of the adsorbed gas. 3 of the lowest paths were then tried in DFT. The record gives one that runs downhill from the gas if there is one, and otherwise the lowest, preferring those without side reactions. Each saddle has a negative curvature in DFT, and was followed down on both sides. A lower path, or another reaction altogether, may exist. Any barrier between the gas and the path's start wasn't searched for in DFT.", "zero_point_terms": "They are harmonic, from the vibrations of 6 atoms at and around the reacting bonds, with all the others held. Each is for r²SCAN+rVV10's own states, and needn't suit a method whose value is between others.", "warnings": "The optimiser's points go through the program's interface for dynamics, which can warn of a trajectory's energy whenever the search jumps to an unrelated structure. A real change of electronic state at a given structure shows against its single point, and is then listed as a doubt."}, "known_errors": ["This sort of step missed our check against measurements. Against 10 barriers from the gas to the dissociation of H₂, CH₄ and NH₃ on elemental metals, derived from experiments, r²SCAN+rVV10 was off by 0.34 eV on average (55% of their mean size), and too low in 9. Of 24 differences over 0.3 eV between those cases, r²SCAN+rVV10 had the right sign in 24, and was off by 0.26 eV (35%) on average. Most of the references are for a rigid face, where ours relaxes. That of H₂ on Ru is on the way in from the gas, where ours is a later saddle. No precursor was checked.", "In 97 random steps of this kind, searched with one potential, a second search with twice the tries found a path more than 0.1 eV lower, or one with no barrier, in 16, where barriers averaged 0.9 eV. Three slower ones hadn't ended, and neither search can find a mechanism that wasn't among its routes.", "On our structures, mostly of non-metals, VASP's single points repeated 133 of r²SCAN+rVV10's barriers to 0.008 eV on average (1% of their mean size), and 159 reaction energies to 0.012 eV (1%). A finer k-mesh moved such values by under 0.01 eV on average (under 1%), and by 0.17 eV at most.", "Energies are electronic ones, extrapolated to no smearing, with no zero-point, thermal or entropy terms and no spin–orbit coupling. They hold for this slab and coverage, and the slab's size wasn't varied for this case."], "reacting_bonds": {"site_and_mechanism": "with the molecule's H brought to an Ir atom bonded to nine Ir, and its N to an Ir atom bonded to nine Ir", "bonds_to_break": ["H66–N65"], "pairs_that_the_search_drew_together": ["H66–Ir52", "N65–Ir51"]}, "outcome": "One saddle was found on the path.", "values": [{"quantity": "barrier", "definition": "The energy of the saddle less that of the path's start.", "eV": {"r²SCAN+rVV10": 1.44, "rev-vdW-DF2": 1.34, "RPBE": 1.4}, "agreement": "The slab's 2 methods with dispersion span 0.10 eV, or 7% of r²SCAN+rVV10's value.", "zero_point_term_to_add_eV": {"r²SCAN+rVV10": -0.24}}, {"quantity": "saddle's energy from the gas", "definition": "The energy of the saddle less that of the reactants apart. It's negative where the saddle lies below the gas's level.", "eV": {"r²SCAN+rVV10": 0.04, "rev-vdW-DF2": 0.11, "RPBE": 0.73}, "agreement": "The slab's 2 methods with dispersion agree on the sign, and span 0.07 eV. RPBE, without dispersion, has the same sign as r²SCAN+rVV10.", "zero_point_term_to_add_eV": {"r²SCAN+rVV10": -0.12}}, {"quantity": "reverse barrier", "definition": "The energy of the saddle less that of the path's end.", "eV": {"r²SCAN+rVV10": 1.04, "rev-vdW-DF2": 0.91, "RPBE": 0.84}, "agreement": "The slab's 2 methods with dispersion span 0.13 eV, or 12% of r²SCAN+rVV10's value.", "zero_point_term_to_add_eV": {"r²SCAN+rVV10": -0.11}}, {"quantity": "adsorption energy", "definition": "The energy of the path's start less that of the reactants apart. It's negative where the gas binds, before it reacts. Only places near the reacting sites were searched.", "eV": {"r²SCAN+rVV10": -1.4, "rev-vdW-DF2": -1.23, "RPBE": -0.67}, "agreement": "The slab's 2 methods with dispersion agree on the sign, and span 0.17 eV, or 12% of r²SCAN+rVV10's value. RPBE, without dispersion, has the same sign as r²SCAN+rVV10.", "zero_point_term_to_add_eV": {"r²SCAN+rVV10": 0.13}}, {"quantity": "reaction energy", "definition": "The energy of the path's end less that of the reactants apart. It's negative where the step releases energy. The product is the minimum in which this path ends, and may not be the lowest.", "eV": {"rev-vdW-DF2": -0.8, "RPBE": -0.11}, "zero_point_term_to_add_eV": {"r²SCAN+rVV10": -0.01}}], "rate_constants": {"about": "log₁₀ of rates in s⁻¹ over one saddle at one site, by harmonic transition-state theory. Each takes its method's energies, and r²SCAN+rVV10's quantum vibrations of the atoms that the zero-point terms cover, with those under 50 cm⁻¹ raised to that. The spread is that of the methods with dispersion. It isn't the whole error, since tunnelling, other paths, anharmonic motion and the other atoms' entropy are left out. None is given where a barrier is too low for the theory, or from a molecule that the method binds by under 3kT. They haven't been checked against measurements, and aren't rates of growth or etching.", "tables": [{"of": "From the gas over the saddle. It's for a free site and an ideal gas at 1 Torr, and holds while adsorbed molecules mostly desorb again. None is given where they would mostly fill the site.", "rates": [{"celsius": 300, "log10_per_second": {"r²SCAN+rVV10": null, "rev-vdW-DF2": 2.4, "RPBE": -3.0}}, {"celsius": 400, "log10_per_second": {"r²SCAN+rVV10": 3.0, "rev-vdW-DF2": 2.5, "RPBE": -2.2}, "spread_in_decades": 0.5}]}, {"of": "From the path's start over the saddle. The molecule can desorb instead, so this doesn't rank gases by how readily they react.", "rates": [{"celsius": 100, "log10_per_second": {"r²SCAN+rVV10": -3.9, "rev-vdW-DF2": -2.7, "RPBE": -3.4}, "spread_in_decades": 1.2}, {"celsius": 200, "log10_per_second": {"r²SCAN+rVV10": -0.4, "rev-vdW-DF2": 0.6, "RPBE": -0.1}, "spread_in_decades": 1.0}, {"celsius": 300, "log10_per_second": {"r²SCAN+rVV10": 1.9, "rev-vdW-DF2": 2.7, "RPBE": 2.2}, "spread_in_decades": 0.8}, {"celsius": 400, "log10_per_second": {"r²SCAN+rVV10": 3.5, "rev-vdW-DF2": 4.2, "RPBE": 3.7}, "spread_in_decades": 0.7}]}, {"of": "Backwards from the path's end over the saddle.", "rates": [{"celsius": 100, "log10_per_second": {"r²SCAN+rVV10": 0.5, "rev-vdW-DF2": 2.3, "RPBE": 3.2}, "spread_in_decades": 1.8}, {"celsius": 200, "log10_per_second": {"r²SCAN+rVV10": 3.3, "rev-vdW-DF2": 4.7, "RPBE": 5.4}, "spread_in_decades": 1.4}, {"celsius": 300, "log10_per_second": {"r²SCAN+rVV10": 5.1, "rev-vdW-DF2": 6.2, "RPBE": 6.9}, "spread_in_decades": 1.1}, {"celsius": 400, "log10_per_second": {"r²SCAN+rVV10": 6.4, "rev-vdW-DF2": 7.4, "RPBE": 7.9}, "spread_in_decades": 1.0}]}]}, "notes": ["A separate search over sites and conformers found no product of this equation alone that lies more than 0.05 eV below this path's."], "states": {"about": "All of these are r²SCAN+rVV10's, unless a key names another method. An atom's number is its place in the cell, and a bonded neighbour is any atom within about 1.3 times the sum of the covalent radii, which at a saddle can be a mere contact. Energies count from the surface before the step, with any arriving gas far away. An imaginary wavenumber is from DFT's curvature along a direction that the optimiser's model gave, so its size is a lower limit. Stiff vibrations are the harmonic ones above 1300 cm⁻¹, of the atoms around the reacting bonds alone. Where a molecule has no bound empty level, its LUMO is a state of its box. A d band's centre is taken from 10 eV below the Fermi level to 5 eV above. The dipole is the whole cell's, and is positive where its positive end is on top.", "in_order": [{"state": "the surface before the step", "is": "a minimum", "bonded_neighbours_Å": {"Ir51": "9 Ir at 2.68 to 2.71", "Ir52": "9 Ir at 2.68 to 2.71"}, "bader_charges_e": {"Ir51": -0.07, "Ir52": -0.07}, "work_function_eV": 5.63, "d_band_centres_from_the_fermi_level_eV": {"Ir51": -2.39, "Ir52": -2.39}, "dipole_e_Å": 0.01}, {"state": "the arriving gas", "is": "a molecule of NH₃", "stiff_vibrations_per_cm": [1669, 1671, 3476, 3592, 3593], "bonded_neighbours_Å": {"H66": "N65 1.01"}, "bader_charges_e": {"N65": -1.05, "H66": 0.35}, "homo_lumo_gap_eV": {"r²SCAN+rVV10": 6.23}}, {"state": "the path's start", "is": "a minimum", "energy_eV": -1.4, "lengths_Å": {"H66–N65": 1.02, "H66–Ir52": 3.12, "N65–Ir51": 2.14}, "stiff_vibrations_per_cm": [1624, 1625, 3413, 3536, 3536], "bonded_neighbours_Å": {"Ir51": "N65 2.14, 9 Ir at 2.73 to 2.74", "Ir52": "9 Ir at 2.67 to 2.74", "N65": "H66 1.02, H67 1.02, H68 1.02, Ir51 2.14", "H66": "N65 1.02"}, "bader_charges_e": {"Ir51": 0.13, "Ir52": -0.12, "N65": -1.04, "H66": 0.42, "sum over the atoms from the gas": 0.22}, "work_function_eV": 4.59, "dipole_e_Å": 0.6}, {"state": "the saddle", "is": "a saddle", "energy_eV": 0.04, "lengths_Å": {"H66–N65": 1.67, "H66–Ir52": 1.68, "N65–Ir51": 2.02}, "imaginary_wavenumber_per_cm": 823, "stiff_vibrations_per_cm": [1356, 1505, 3463, 3584], "bonded_neighbours_Å": {"Ir51": "N65 2.02, 9 Ir at 2.71 to 2.76", "Ir52": "H66 1.68, 9 Ir at 2.69 to 2.76", "H66": "Ir52 1.68"}, "bader_charges_e": {"Ir51": 0.24, "Ir52": -0.1, "H66": 0.13, "sum over the atoms from the gas": -0.1}, "work_function_eV": 5.13, "dipole_e_Å": 0.29}, {"state": "the path's end", "is": "a minimum", "lengths_Å": {"H66–N65": 4.06, "H66–Ir52": 1.59, "N65–Ir51": 2.09}, "stiff_vibrations_per_cm": [1546, 2193, 3443, 3538], "bonded_neighbours_Å": {"Ir51": "N65 2.09, 9 Ir at 2.67 to 2.78", "Ir52": "H66 1.59, 9 Ir at 2.71 to 2.74", "H66": "Ir52 1.59"}, "bader_charges_e": {"Ir51": 0.15, "Ir52": -0.02, "N65": -1.04, "H66": -0.07, "sum over the atoms from the gas": -0.29}, "work_function_eV": 5.01, "dipole_e_Å": 0.36, "other_bonds_since_the_reactants": "Ir50–N65 formed"}]}, "structures": {"about": "Positions in Å of the reacting groups and the atoms that hold them, with the vacuum along +z. The slab is periodic in its plane, so two bonded atoms may be printed a cell apart. The minima and saddles are r²SCAN+rVV10's.", "the path's start": "Ir50 4.08 -0.80 12.57; Ir51 2.71 1.56 12.66; Ir52 1.35 3.93 12.56; N65 2.71 1.57 14.79; H66 2.21 2.39 15.14; H67 2.25 0.73 15.14; H68 3.66 1.59 15.14", "the saddle": "Ir50 4.08 -0.80 12.57; Ir51 2.71 1.55 12.67; Ir52 1.36 3.93 12.64; N65 2.52 1.89 14.65; H66 1.73 3.26 14.14; H67 1.91 1.26 15.16; H68 3.37 2.08 15.17", "the path's end": "Ir50 4.05 -0.78 12.67; Ir51 2.72 1.53 12.66; Ir52 1.36 3.91 12.65; N65 3.42 0.40 14.27; H66 1.35 3.90 14.24; H67 2.70 -0.01 14.86; H68 4.14 0.82 14.85"}, "run_times": ["search for the step's paths with the learned potential PET-MAD and D3(BJ) (68 atoms): 1,629 s on 16 vCPUs (AMD EPYC).", "first guesses at the step's saddles with the learned potential PET-MAD and D3(BJ) (68 atoms): 222 s on 16 vCPUs (AMD EPYC).", "searches for saddles and their ends with a learned potential, and not DFT, 3 runs (68 atoms): 6 to 70 s each on one shared H100.", "turning groups about their bonds, with no energies: 3 s on 4 vCPUs (Intel Xeon).", "relaxations with a learned potential, and not DFT, 2 runs (68 atoms): 19 to 35 s each on one shared H100.", "checks of the proposed structures with the learned potential PET-MAD and D3(BJ), 2 runs (68 atoms): 15 to 69 s each on 8 vCPUs (AMD EPYC, Intel Xeon).", "r²SCAN+rVV10 relaxation in our DFT code, with the learned potential PET-MAD choosing the steps, 7 runs (64 to 68 atoms): 104 to 273 s each on 16 vCPUs (AMD EPYC, Intel Xeon).", "r²SCAN+rVV10 single point in our DFT code, with a search for lower electronic states, 10 runs (64 to 68 atoms): 474 to 1,918 s each on 16 vCPUs (AMD EPYC, AMD EPYC 9R45, Intel Xeon).", "r²SCAN+rVV10 relaxation of a molecule in our DFT code, with the learned potential PET-MAD choosing the steps (4 atoms): 14 s on 8 vCPUs (AMD EPYC).", "r²SCAN+rVV10 single point of a molecule in our DFT code, with a search for lower electronic states (4 atoms): 12 s on 8 vCPUs (AMD EPYC).", "r²SCAN+rVV10 search for saddles and their ends in our DFT code, with the learned potential PET-MAD choosing the steps (68 atoms): 3,379 s on 16 vCPUs (Intel Xeon).", "search for the lowest product with the learned potential PET-MAD and D3(BJ) (68 atoms): 343 s on 16 vCPUs (AMD EPYC).", "rev-vdW-DF2 single point of a molecule in our DFT code, with a search for lower electronic states (4 atoms): 20 s on 8 vCPUs (AMD EPYC).", "RPBE single point of a molecule in our DFT code, with a search for lower electronic states (4 atoms): 12 s on 8 vCPUs (AMD EPYC).", "rev-vdW-DF2 single point in our DFT code, with a search for lower electronic states (64 atoms): 271 s on 16 vCPUs (AMD EPYC).", "RPBE single point in our DFT code, with a search for lower electronic states (64 atoms): 750 s on 16 vCPUs (Intel Xeon).", "rev-vdW-DF2 single points on 3 structures in our DFT code, with a search for lower electronic states (68 atoms): 1,490 s on 16 vCPUs (Intel Xeon).", "RPBE single points on 3 structures in our DFT code, with a search for lower electronic states (68 atoms): 1,683 s on 16 vCPUs (Intel Xeon).", "r²SCAN+rVV10 force constants by finite differences in our DFT code, 4 runs (64 to 68 atoms): 375 to 4,102 s each on 16 vCPUs (AMD EPYC, Intel Xeon).", "r²SCAN+rVV10 force constants by finite differences in our DFT code (4 atoms): 80 s on 8 vCPUs (AMD EPYC)."]}